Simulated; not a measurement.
{"formula": "In2Nb6VCl18", "space_group": "R-3", "property": "electric field gradients and quadrupole couplings", "method": {"name": "r²SCAN+U (U = 1 eV on V)", "program": "dft", "known_error": "In our tests on 74 crystals, none a known magnet or with a U, 83 quadrupole couplings lay typically 10% from the measured ones, but small ones can be far off, and in four salts with nearly degenerate d orbitals Fe's Mössbauer splittings were mostly 1.6 to 3 times too large."}, "notes": ["The gradients are for atoms at rest. Vzz is the tensor's principal value of largest size. A coupling is the size of eQVzz/h, for the isotope's tabulated quadrupole moment Q (Stone, IAEA, INDC(NDS)-0833, 2021). A site's number counts its element's sites in the structure's order.", "Spin–orbit coupling is left out, which can move the gradients at and beside In. In our tests it moved some heavy elements' by next to nothing, and Bi's in Bi₂Se₃ by over half.", "The gradients are those of the magnetic state, whose order, uneven filling of the orbitals or slight distortion can give a site a gradient or an asymmetry that the structure's symmetry forbids. Where it makes a site's atoms differ, the largest is given. An NQR line leaves out the hyperfine field of that order, which would split it.", "The remaining notes are on the crystal's structure and ground state.", "In our tests on five chlorides and bromides, the gap in r²SCAN with a U was up to 1.5 eV too narrow.", "r²SCAN+U can choose the wrong magnetic order, or give one to a crystal that really has none."], "caution": "Some of these results are doubtful; see the notes after them.", "structure": {"cell": {"a": 9.193, "c": 25.333}, "sites": [["In", "6c", 0, 0, 0.2787], ["Nb", "18f", 0.0438, 0.2017, 0.5471], ["V", "3a", 0, 0, 0], ["Cl", "18f", 0.0298, 0.2414, 0.942], ["Cl", "18f", 0.0484, 0.2438, 0.1675], ["Cl", "18f", 0.0507, 0.2364, 0.3889]], "relaxed_in": "r²SCAN+U (U = 1 eV on V)", "starting_structure": "a calculated one from the Materials Cloud three-dimensional crystals database, as copied in the data set Massive Atomic Diversity"}, "values": {"sites": {"In": {"Vzz_1e21_V_per_m2": -0.046, "asymmetry": 0.0, "isotope": "115In", "quadrupole_coupling_size_MHz": 0.855, "highest_NQR_line_MHz": 0.143}, "Nb": {"Vzz_1e21_V_per_m2": -7.15, "asymmetry": 0.03, "isotope": "93Nb", "quadrupole_coupling_size_MHz": 55.3, "highest_NQR_line_MHz": 9.22}, "V": {"Vzz_1e21_V_per_m2": -0.143, "asymmetry": 0.0, "isotope": "51V", "quadrupole_coupling_size_MHz": 0.18, "highest_NQR_line_MHz": 0.039}, "Cl1": {"Vzz_1e21_V_per_m2": 11.7, "asymmetry": 0.65, "Vzz_axis": "at 29° to its shortest bond (to V)", "isotope": "35Cl", "quadrupole_coupling_size_MHz": 23.0, "highest_NQR_line_MHz": 12.3}, "Cl2": {"Vzz_1e21_V_per_m2": -8.18, "asymmetry": 0.61, "Vzz_axis": "at 85° to its shortest bond (to Nb)", "isotope": "35Cl", "quadrupole_coupling_size_MHz": 16.2, "highest_NQR_line_MHz": 8.56}, "Cl3": {"Vzz_1e21_V_per_m2": -6.32, "asymmetry": 0.86, "Vzz_axis": "at 88° to its shortest bond (to Nb)", "isotope": "35Cl", "quadrupole_coupling_size_MHz": 12.5, "highest_NQR_line_MHz": 6.97}}}, "ground_state": {"method": "r²SCAN+U", "program": "dft", "energy_above_hull_meV_per_atom": 9, "magnetic_order": "ferromagnetic", "kind_of_order_is_decided_in_this_method": false}, "notes_on_the_results": {"notes": ["By Löwdin's projections, Cl1's p orbital along the axis of Vzz holds 1.73 electrons, and the two across it 1.91 each on average; Cl2's p orbital along the axis of Vzz holds 1.86 electrons, and the two across it 1.71 each on average; Cl3's p orbital along the axis of Vzz holds 1.84 electrons, and the two across it 1.72 each on average. These counts move charge from anions to cations, so they compare only between sites with like neighbours, and to about 0.03 electron. In our tests an imbalance of under 0.2 electron followed the gradient poorly.", "Where the asymmetry is near 1, Vzz's sign and axis say little.", "The remaining notes are on the crystal's structure and ground state.", "The magnetic order is undecided, since the lowest states are too close to rank with confidence. The spins lie 9.2 Å or more apart and hardly couple, so they would be paramagnetic at all but the lowest temperatures."]}, "run_times": {"this_property": ["r²SCAN+U single point with electric field gradients (27 atoms, 4×4×4 k-mesh, spin-polarised): 57 s on 16 vCPUs (AMD EPYC).", "r²SCAN+U single point (27 atoms, 4×4×4 k-mesh, spin-polarised): 45 s on 16 vCPUs (AMD EPYC).", "Together these used 27 vCPU-minutes."]}}